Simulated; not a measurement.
{"formula": "HgCdO2", "space_group": "R-3m", "property": "point defect", "of": {"defect": "In on Cd's site"}, "method": {"name": "DD-RSH-CAM supercell at one k-point, with the atoms held where r²SCAN left them after a search in PBEsol, and corrected for its size", "program": "VASP 6.6.1, with our DFT code for the band gap and the permittivities, and pydefect 0.10.1 for the correction", "known_error": "Seventeen donors' levels were 0.19 eV from measured ones on average, but the six deeper than 0.1 eV were 0.4 off and the worst 1.7."}, "notes": ["Charges from +1 to −1 were calculated, in a supercell of 48 atoms whose images lie 9.6 Å apart. There, at one mean-value k-point, away from Γ, VASP relaxed ten defect structures with PBEsol, and then, with r²SCAN, the best at each charge that the defect held. A relaxation stops, often at its first step in the second functional, once it is predicted to gain under 4 meV more in the first or 8 meV in the second, and that gain is counted. One that runs out of steps may have up to 50 meV left. The size correction (after Kumagai and Oba) uses a static permittivity of 7.4 to 10.5 by axis.", "VASP then ran DD-RSH-CAM on two of the defect's structures and on the perfect cell, with the atoms held. Those are the states that were stable in r²SCAN or might become so, and the hybrid hasn't tested any other charge. The valence-band top is the perfect cell's highest level, moved by r²SCAN's step from its k-point to the true top, and the gap of 2.9 eV is DD-RSH-CAM's by our DFT code. These values leave out spin–orbit coupling, which widens the ground state's gap by 0.04 eV. DD-RSH-CAM's share of exact exchange falls from 100% at short range to 20% at long range, which is the inverse of the crystal's electronic permittivity, and is half way between at 0.4 Å.", "Only the nearest neighbours are listed, so longer bonds may be left out.", "The remaining notes are on the crystal's structure and ground state.", "The gap of an oxide of Zn, Cd, In or tetravalent Sn in r²SCAN is often half the real one."], "caution": "Some of these results are doubtful; see the notes after them.", "structure": {"cell": {"a": 3.49, "c": 18.682}, "sites": [["Hg", "3a", 0, 0, 0], ["Cd", "3b", 0, 0, 0.5], ["O", "6c", 0, 0, 0.1057]], "relaxed_in": "r²SCAN", "starting_structure": "a calculated one from the Materials Project"}, "values": {"host_band_gap_eV": 2.85, "stable_charges": [1, 0], "transition_levels": [{"charges": "+1/0", "above_valence_band_eV": 2.79, "below_conduction_band_eV": 0.07, "kind": "shallow donor"}]}, "ground_state": {"method": "r²SCAN", "program": "our DFT code", "energy_above_hull_meV_per_atom": 0, "magnetic_order": "none"}, "notes_on_the_results": {"notes": ["As the Fermi level rises through the gap, the defect's charge goes from +1 to 0. (+1/0) is shallow: no deeper state of its electron was found, and a hydrogen-like model with a calculated band mass of 0.33 free-electron masses binds it by roughly 0.065 eV. No negative state was found to be stable in the gap.", "Counting from the valence-band top, the study from r²SCAN's energies, in HSE06's gap of 1.9 eV, has (+1/0) shallow, about 0.065 eV from the conduction-band bottom by a hydrogen-like model.", "At a charge of +1, it has 6 O at 2.19 Å, where Cd had 6 O at 2.31 Å.", "In DD-RSH-CAM some of the charge is in a band at a charge of 0, so that state is left out.", "At a charge of −1 the extra electrons spread widely from each of the search's usual starting structures that settled in PBEsol, whose conduction band lies too low. So four distorted starting structures were relaxed again at a k-point where that band lies 0.75 eV higher. None gave a settled structure with those electrons localised in the gap. A DX centre isn't ruled out.", "These further numbers aren't settled. A state at a charge of 0 isn't counted, since some of the charge is in a band. If it is counted, then by DD-RSH-CAM's own states, at +1 and 0, (+1/0) lies 0.05 eV below the conduction-band bottom. The energy of so spread an electron depends on the cell. At its one k-point, the perfect crystal's lowest empty level lies 0.59 eV above the conduction-band bottom, and the electron gains up to 0.38 eV by exchange with itself.", "A shallow level's depth isn't the hybrid's own, since the model takes its mass and permittivity from the study in r²SCAN. In our tests on nine oxides of Zn, Cd or main-group metals, DD-RSH-CAM's gap was always wider than the measured one, by 0.7 eV on average. So this gap may be too wide, and levels may lie nearer one edge or both than is given."]}, "run_times": {"this_property": ["Our DFT code, r²SCAN DFPT permittivity and Born charges with their ground state (4 atoms, 432 k-points, 1,372-point k-mesh for the density and further k-points of its own for the field's response): 2.4 min on 4 vCPUs (AMD EPYC).", "Our DFT code, RPA@r²SCAN dielectric matrix at one q-point with its ground state (4 atoms, 16 k-points, 590 empty bands, 150 eV screening cutoff): 9 s on 4 vCPUs (Intel Xeon).", "Our DFT code, DD-RSH-CAM single point (4 atoms, 256 k-points): 14 s on 16 vCPUs (AMD EPYC).", "Our DFT code, HSE06 single point (4 atoms, 256 k-points): 15 s on 16 vCPUs (AMD EPYC).", "Our DFT code, r²SCAN single point with band energies (4 atoms, 432 k-points, bands at 4 k-points): 5 s on 4 vCPUs (AMD EPYC).", "Our DFT code, r²SCAN DFPT Γ-point phonons, permittivity and Born charges with their ground state (4 atoms, 432 k-points, 1,372-point k-mesh for the density and further k-points of its own for the field's response): 41 s on 16 vCPUs (AMD EPYC).", "pydefect, finite-size charge corrections, 10 runs: 2 s each on 4 vCPUs (AMD EPYC), summing to 20 s.", "Its runs, timed or not, include those on the perfect crystal, and the semilocal search for the defect's structures."]}}